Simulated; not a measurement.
{"formula": "Cu2Ti3P6TeO24", "space_group": "R3", "property": "elastic stiffness", "method": {"name": "r²SCAN, from the stresses under small strains with the atoms relaxed, at 0 K", "program": "dft", "known_error": "In our tests of r²SCAN on semiconductors and insulators without moments, the bulk modulus was typically 6% from the measured one (167 crystals), and the shear modulus 4%, mostly too high (57)."}, "notes": ["The values leave out spin–orbit coupling.", "The remaining notes are on the crystal's structure and ground state.", "r²SCAN binds monovalent Cu in oxides too weakly against divalent Cu and the metal, by about 0.1 eV for each Cu atom in our test against measurement. So it makes Cu₂O unstable against CuO and Cu, though the real one is stable.", "r²SCAN puts Cu's and Ag's filled d levels too high, so such a compound's gap is typically 0.8 to 1.5 eV too narrow, and can close."], "caution": "Some of these results are doubtful; see the notes after them.", "structure": {"cell": {"a": 8.662, "c": 21.148}, "sites": [["Cu", "3a", 0, 0, 0.0009], ["Cu", "3a", 0, 0, 0.4949], ["Ti", "3a", 0, 0, 0.1374], ["Ti", "3a", 0, 0, 0.3528], ["Ti", "3a", 0, 0, 0.6378], ["P", "9b", 0.0011, 0.2981, 0.7442], ["P", "9b", 0.0112, 0.72, 0.2465], ["Te", "3a", 0, 0, 0.8547], ["O", "9b", 0.0093, 0.816, 0.1858], ["O", "9b", 0.0032, 0.1871, 0.6882], ["O", "9b", 0.0287, 0.8332, 0.3038], ["O", "9b", -0.0029, 0.1765, 0.4097], ["O", "9b", 0.0363, 0.8297, 0.9221], ["O", "9b", 0.1331, 0.446, 0.4735], ["O", "9b", 0.1771, 0.4769, 0.7433], ["O", "9b", 0.1705, 0.6879, 0.2431]], "relaxed_in": "r²SCAN", "starting_structure": "a calculated one from the Materials Project"}, "values": {"bulk_modulus_GPa": null, "shear_modulus_GPa": null, "young_modulus_GPa": null, "poisson_ratio": null, "elastically_stable": null, "elastic_constants_GPa": null, "density_g_per_cm3": 3.51}, "ground_state": {"method": "r²SCAN", "program": "dft", "energy_above_hull_meV_per_atom": 62, "magnetic_order": "none"}, "notes_on_the_results": {"notes": ["A strain of about 1% moves atoms by up to 1.28 Å, and that cell ends about 12 meV per atom below the relaxed crystal. So the crystal is unstable, or only a small barrier keeps it from a lower structure, and there are no reliable elastic constants. Atoms of the site Cu1, counting that element's sites in the structure's order, move furthest, one of them roughly along a, under the strain ε₁ = −1% (x along a and y in the plane of a and b).", "A linear fit to the stresses all the same gives, in GPa, C₁₁ = 128, C₁₂ = 9.9, C₁₃ = 66.8, C₃₃ = 111, C₄₄ = 3.9, C₁₄ = 13.0, C₁₅ = −0.4 (atoms relaxed under strains of about 1%, x along a and y in the plane of a and b). Hill's mean of those gives a bulk modulus of 70.6 GPa and a shear modulus of 15.2 GPa. These numbers may be far off, and don't count as results.", "That fit includes the lower structure's stress, so its numbers aren't this crystal's."]}, "run_times": {"this_property": ["r²SCAN relaxation in a fixed cell for the elastic constants, 4 runs (36 atoms, 5×5×5 k-mesh): from 4.8 min (17 steps) to 7.7 min (15 steps) on 16 vCPUs, summing to 25 min."]}}